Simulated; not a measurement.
{"formula": "Ag2Zn6Ga3", "space_group": "P-1", "property": "relaxed structure and formation energy", "method": {"name": "r²SCAN", "program": "dft", "known_error": "On alloys and other crystals with few anions or none in our tests, it missed measured formation enthalpies by 0.05 eV per atom and volumes by 1.5% on average. Its competing phases and elements may have used any of our builds. Put on one zero, their energies agreed within 0.13 meV per atom in nine of ten, but about one magnetic run in fifty ended in another state."}, "notes": ["A learned potential took the relaxation's first steps, and DFT finished it. No distortion of lower symmetry was looked for, except any that an order of spins or orbitals brings, so the crystal may be unstable against one.", "The hull is built from a list of measured and predicted phases of these elements, in the same method. Most of those were relaxed by a learned potential and then loosely by DFT, which in a few left the potential's cell as it was.", "In our tests the cohesive energies of 22 transition metals missed by 0.4 eV per atom on average, and a compound carries its elements' errors in proportion.", "The states at the Fermi level are averaged over about 0.1 eV.", "A label such as Zn1 counts that element's sites, in the structure's order.", "The formation energy is relative to fcc Ag, hcp Zn and α-Ga.", "Our list of phases has no other structure of this formula, so none was compared."], "structure": {"cell": {"a": 5.354, "b": 6.053, "c": 6.148, "alpha": 106.66, "beta": 105.95, "gamma": 102.46}, "sites": [["Ag", "2i", 0.276, 0.4548, 0.0912], ["Zn", "2i", 0.1838, 0.6369, 0.7268], ["Zn", "2i", 0.3459, 0.2766, 0.4623], ["Zn", "2i", 0.4464, 0.0884, 0.8269], ["Ga", "1a", 0, 0, 0], ["Ga", "2i", 0.1239, 0.8136, 0.3726]], "relaxed_in": "r²SCAN", "before_relaxation": {"source": "a calculated one from the Alexandria database", "space_group": "P-1", "cell": {"a": 5.157, "b": 6.314, "c": 6.469, "alpha": 112.18, "beta": 103.34, "gamma": 100.09}, "sites": [["Ag", "2i", 0.2745, 0.456, 0.0899], ["Zn", "2i", 0.1864, 0.6324, 0.7256], ["Zn", "2i", 0.3598, 0.2766, 0.4521], ["Zn", "2i", 0.4585, 0.0838, 0.8244], ["Ga", "1a", 0, 0, 0], ["Ga", "2i", 0.1054, 0.8216, 0.3754]]}}, "values": {"formation_energy_eV_per_atom": 0.044, "energy_above_hull_meV_per_atom": 73, "cohesive_energy_eV_per_atom": 2.05, "band_gap_eV": 0.0, "states_at_fermi_level_per_eV_per_atom": 0.24, "unenhanced_sommerfeld_coefficient_mJ_per_K2_per_mol_of_atoms": 0.58, "density_g_per_cm3": 7.8, "volume_Å3_per_atom": 15.81, "magnetic_order": "none", "dimensions_of_bonding": 3, "is_polar": false, "nearest_neighbours_Å": {"Zn–Zn": 2.59, "Zn–Ga": 2.62, "Ag–Ga": 2.64}, "neighbours": {"Ag": "3 Ga (1 at 2.64, 1 at 2.78 and 1 at 2.80 Å), 7 Zn at 2.67 to 3.03 Å and 2 Ag at 2.93 and 3.09 Å [cuboctahedron]", "Zn1": "6 Zn at 2.59 to 3.06 Å, 3 Ga (2 at 2.66 and 1 at 2.89 Å) and 3 Ag (1 at 2.74, 1 at 2.98 and 1 at 3.03 Å) [cuboctahedron]", "Zn2": "4 Ga (1 at 2.62, 1 at 2.71 and 2 at 2.96 Å), 6 Zn at 2.68 to 3.06 Å and 2 Ag at 2.69 and 2.76 Å [cuboctahedron]", "Zn3": "5 Zn at 2.59 to 3.03 Å, 5 Ga at 2.64 to 3.21 Å and 2 Ag at 2.67 and 2.83 Å [cuboctahedron]", "Ga1": "2 Ag at 2.64 Å, 8 Zn at 2.71 to 3.08 Å and 2 Ga at 2.82 Å [cuboctahedron]", "Ga2": "8 Zn at 2.62 to 3.21 Å, 2 Ag at 2.78 and 2.80 Å and 2 Ga at 2.82 and 3.12 Å [cuboctahedron]"}, "lowest_mixture_of_other_formulas": [{"formula": "AgZn2", "space_group": "Fd-3m", "share_of_atoms": 0.364, "formation_energy_eV_per_atom": -0.048, "structure_is_by_analogy": true}, {"formula": "AgZn5", "space_group": "P-62m", "share_of_atoms": 0.364, "formation_energy_eV_per_atom": -0.032, "structure_is_from": "OQMD"}, {"formula": "Ga", "share_of_atoms": 0.273}], "energy_above_that_mixture_meV_per_atom": 73}, "notes_on_the_results": {"notes": ["No lower state came from starting with parallel spins."]}, "run_times": {"relaxation_and_ground_state": ["The learned potential PET-MAD, first guess at the structure, which DFT may not use (11 atoms): 12 s on 4 vCPUs (AMD EPYC).", "r²SCAN single point (11 atoms, 72 k-points, spin-polarised): 23 s on 4 vCPUs (AMD EPYC).", "r²SCAN single point, 4 runs (11 atoms): from 6 s (210 k-points, spin-polarised, light settings) to 23 s (504 k-points) on 16 vCPUs (AMD EPYC), summing to 50 s.", "r²SCAN relaxation, 3 runs (11 atoms): from 33 s (240 k-points, 11 steps) to 42 s (504 k-points, 6 steps) on 16 vCPUs (AMD EPYC), summing to 1.9 min.", "r²SCAN single point with band energies (11 atoms, 288 k-points, bands at 694 k-points): 36 s on 16 vCPUs (AMD EPYC).", "Together these used 55 vCPU-minutes."]}}